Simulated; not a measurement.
{"formula": "TaNbAu2", "space_group": "Cmm2", "property": "relaxed structure and formation energy", "method": {"name": "r²SCAN", "program": "our DFT code", "known_error": "On alloys and other crystals with few anions or none in our tests, it missed measured formation enthalpies by 0.05 eV per atom and volumes by 1.5% on average. Its competing phases and elements may have used any of our builds. Put on one zero, their energies agreed within 0.13 meV per atom in nine of ten, but about one magnetic run in fifty ended in another state."}, "notes": ["A learned potential took the relaxation's first steps, and DFT finished it. No distortion of lower symmetry was looked for, except any that an order of spins or orbitals brings, so the crystal may be unstable against one.", "The values with spin–orbit coupling rest on a further run, with no atom moved. All the others leave it out. In our tests on six compounds, our DFT code and VASP differed by 0.01 eV per atom on average in the coupling's effect on the formation energy.", "The hull is built from a list of measured and predicted phases of these elements, in the same method. Most of those were relaxed by a learned potential and then loosely by DFT, which in a few left the potential's cell as it was.", "In our tests the cohesive energies of 22 transition metals missed by 0.4 eV per atom on average, and a compound carries its elements' errors in proportion.", "The states at the Fermi level are averaged over about 0.1 eV.", "A label such as Au1 counts that element's sites, in the structure's order.", "The formation energy is relative to bcc Ta, bcc Nb and fcc Au.", "Our list of phases has no other structure of this formula, so none was compared."], "structure": {"cell": {"a": 3.754, "b": 4.295, "c": 8.754}, "sites": [["Ta", "2a", 0, 0, 0], ["Nb", "2b", 0, 0.5, 0.2558], ["Au", "2a", 0, 0, 0.5001], ["Au", "2b", 0, 0.5, 0.7596]], "relaxed_in": "r²SCAN", "before_relaxation": {"source": "a calculated one from the Alexandria database", "space_group": "Cmm2", "cell": {"a": 3.832, "b": 4.236, "c": 8.877}, "sites": [["Ta", "2a", 0, 0, 0], ["Nb", "2b", 0, 0.5, 0.2542], ["Au", "2a", 0, 0, 0.4985], ["Au", "2b", 0, 0.5, 0.7595]]}}, "values": {"formation_energy_eV_per_atom": -0.125, "energy_above_hull_meV_per_atom": 50, "cohesive_energy_eV_per_atom": 5.43, "band_gap_eV": 0.0, "states_at_fermi_level_per_eV_per_atom": 0.65, "unenhanced_sommerfeld_coefficient_mJ_per_K2_per_mol_of_atoms": 1.52, "density_g_per_cm3": 15.71, "volume_Å3_per_atom": 17.65, "magnetic_order": "none", "formation_energy_with_spin_orbit_eV_per_atom": -0.141, "band_gap_with_spin_orbit_eV": 0.0, "states_at_fermi_level_with_spin_orbit_per_eV_per_atom": 0.65, "dimensions_of_bonding": 3, "is_polar": true, "nearest_neighbours_Å": {"Ta–Au": 2.82, "Nb–Au": 2.85}, "neighbours": {"Ta": "4 Au (2 at 2.82 and 2 at 3.01 Å), 4 Ta at 2.85 Å and 4 Nb (2 at 2.92 and 2 at 3.10 Å) [cuboctahedron]", "Nb": "4 Au (2 at 2.85 and 2 at 3.03 Å), 4 Nb at 2.85 Å and 4 Ta (2 at 2.92 and 2 at 3.10 Å) [cuboctahedron]", "Au1": "4 Nb (2 at 2.85 and 2 at 3.03 Å) and 8 Au (4 at 2.85, 2 at 2.95 and 2 at 3.13 Å) [cuboctahedron]", "Au2": "4 Ta (2 at 2.82 and 2 at 3.01 Å) and 8 Au (4 at 2.85, 2 at 2.95 and 2 at 3.13 Å) [cuboctahedron]"}, "lowest_mixture_of_other_formulas": [{"formula": "Ta2NbAu2", "space_group": "I4/mmm", "share_of_atoms": 0.625, "formation_energy_eV_per_atom": -0.18, "structure_is_from": "OQMD"}, {"formula": "NbAu2", "space_group": "P6/mmm", "share_of_atoms": 0.375, "formation_energy_eV_per_atom": -0.168, "structure_is_from": "the Materials Project"}], "energy_above_that_mixture_meV_per_atom": 50}, "notes_on_the_results": {"notes": ["No lower state came from starting with parallel or opposed spins."]}, "run_times": {"relaxation_and_ground_state": ["The learned potential PET-MAD, first guess at the structure, which DFT may not use (4 atoms): 13 s on 4 vCPUs (AMD EPYC).", "Our DFT code, r²SCAN single point, 10 runs: from 7 s (4 atoms, 432 k-points, light settings) to 37 s (8 atoms, 256 k-points, spin-polarised, light settings) on 4 vCPUs (AMD EPYC), summing to 3.1 min.", "Our DFT code, r²SCAN relaxation (4 atoms, 588 k-points, 7 steps): 24 s on 4 vCPUs (AMD EPYC).", "Our DFT code, r²SCAN relaxation (4 atoms, 3,240 k-points, 6 steps): 38 s on 16 vCPUs (AMD EPYC).", "Our DFT code, r²SCAN single point with band energies (4 atoms, 726 k-points, bands at 522 k-points): 25 s on 4 vCPUs (AMD EPYC).", "Our DFT code, r²SCAN single point with density of states (4 atoms, 2,000 k-points): 23 s on 4 vCPUs (AMD EPYC).", "Our DFT code, r²SCAN+SOC single point with density of states (4 atoms, 2,000 k-points): 32 s on 16 vCPUs (AMD EPYC).", "Together these used 37 vCPU-minutes."]}}